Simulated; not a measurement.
{"formula": "NiMn2O8", "space_group": "P-3", "property": "quasiparticle band gap", "method": {"name": "G₀W₀ from r²SCAN, without phonons or spin–orbit coupling, but for the values that name the coupling", "program": "VASP 6.6.1", "known_error": "In our tests on 16 magnetic insulators of 3d metals, G₀W₀ from r²SCAN missed the measured gap, mostly an optical one, by 0.35 eV on average and by 1.1 at worst, and was usually too narrow."}, "notes": ["The d orbitals of Ni are filled as in the ground state, but neither r²SCAN nor G₀W₀ has a U.", "The least direct gap is taken within one spin.", "VASP gives the quasiparticle levels, in the ground state's magnetic order, and our own scripts extrapolate them in k-points and basis and interpolate them between k-points.", "Coordinates of k are in the reciprocal axes of the conventional cell.", "The remaining notes are on the crystal's structure and ground state.", "r²SCAN+U+rVV10 can choose the wrong magnetic order, or give one to a crystal that really has none."], "caution": "The crystal's structure or ground state is in some doubt; see the notes after the results.", "values": {"band_gap_eV": 2.27, "gap_type": "indirect, but nearly direct", "valence_top_at": "L", "conduction_bottom_at": "near k = (0.33, 0.33, 0.09)", "least_direct_gap_eV": 2.37, "least_direct_gap_at": "L", "numerical_error_eV": 0.23, "band_gap_with_spin_orbit_eV": 2.25, "band_gap_in_r²SCAN_eV": 1.19, "quasiparticle_weight_at_valence_top": 0.66, "quasiparticle_weight_at_conduction_bottom": 0.65}, "structure": {"cell": {"a": 4.933, "c": 6.793}, "sites": [["Ni", "1a", 0, 0, 0], ["Mn", "2d", "1/3", "2/3", 0.2518], ["O", "2d", "1/3", "2/3", 0.482], ["O", "6g", 0.0417, 0.3446, 0.1724]], "relaxed_in": "r²SCAN+U+rVV10 (U = 2.4 eV on Ni and 1.7 eV on Mn)", "starting_structure": "a guess, made by putting other elements into another crystal's structure, and relaxing or resizing it with learned potentials"}, "ground_state": {"method": "r²SCAN+U+rVV10", "program": "our DFT code", "energy_above_hull_meV_per_atom": 381, "band_gap_eV": 1.36, "magnetic_order": "ferromagnetic", "kind_of_order_is_decided_in_this_method": false}, "notes_on_the_results": {"notes": ["Both edges belong to the majority spin.", "The two spins' edges are level, at the top and at the bottom, so either spin may have them.", "By their charge within the atoms' spheres, at the nearest k-points that were calculated, the states at the top are 50% O p and 35% Ni d, and those at the bottom 54% Mn d and 31% O p. In these runs r²SCAN's own gap is 1.19 eV. The electrons' permittivity ε∞, in the RPA on r²SCAN's orbitals, is 5.4 on the finest mesh. The quasiparticles' weights Z are 0.66 at the top and 0.65 at the bottom.", "Convergence: meshes of 8 and 12 k-points, with the screening and the empty bands cut off at 100 eV, put the two edge states 2.54 eV apart. Extrapolating the mesh changes that by −0.03 eV, and extrapolating the basis by −0.24 eV. These steps are numerical, and only their sum is G₀W₀'s gap. The basis's effect was found on a coarse mesh, with cutoffs of up to 380 eV, and carried to these states by a fit on their orbitals. The gap's numerical error is about ±0.23 eV, mostly from the basis.", "With spin–orbit coupling and the spins along c, the gap is 2.25 eV. The shifts are those of like states in self-consistent r²SCAN+U, at the edges' k-points and others near them in energy. That run has a U of 4 eV, starts from the collinear filling of the d orbitals, and tries no other.", "The remaining notes are on the crystal's structure and ground state.", "The magnetic order is undecided, since the lowest states are too close to rank with confidence.", "The gap depends on the order: in r²SCAN+U+rVV10 and on the same k-points, another state, with opposed spins and no net moment, has a gap that is 0.10 eV wider."]}, "run_times": {"this_property": ["Our DFT code, r²SCAN+U+rVV10 single point with band energies (11 atoms, 288 k-points, bands at 2 k-points, spin-polarised): 8 s on 16 vCPUs (Intel Xeon)."]}}